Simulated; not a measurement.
{"formula": "Ti4Co5Ga", "space_group": "P4/mmm", "property": "magnetic moments under pressure", "method": {"name": "r²SCAN, from cells of slightly less and more volume with the shape and atoms relaxed, at 0 K", "program": "dft", "known_error": "In our tests of r²SCAN on three strongly magnetic metals, the net moment's fall with pressure was within 12% of the measured one in two of them, but three times too small in YFe₂, and in 29 crystals whose d ln m/d ln V was 1 or more, another meta-GGA found no magnetic order in half, and typically differed by a factor of two in the rest."}, "notes": ["The remaining notes are on the crystal's structure and ground state.", "r²SCAN puts the magnetic metals Cr, Fe and Co too low in energy beside many of their compounds, so one that has been made can seem unstable, most of all where that element is among its competing phases.", "r²SCAN can give a metal moments that are too large, or that the real one lacks, and can choose the wrong order."], "values": {"log_moment_slope_with_log_volume": 2.11, "hydrostatic_bulk_modulus_GPa": 164}, "structure": {"cell": {"a": 2.974, "c": 14.688}, "sites": [["Ti", "2g", 0, 0, 0.1025], ["Ti", "2g", 0, 0, 0.3076], ["Co", "1c", 0.5, 0.5, 0], ["Co", "2h", 0.5, 0.5, 0.2039], ["Co", "2h", 0.5, 0.5, 0.4027], ["Ga", "1b", 0, 0, 0.5]], "relaxed_in": "r²SCAN", "starting_structure": "a calculated one from the Alexandria database"}, "ground_state": {"method": "r²SCAN", "program": "dft", "energy_above_hull_meV_per_atom": 57, "magnetic_order": "ferromagnetic"}, "notes_on_the_results": {"notes": ["With 2% less and more volume (steps of 0.02 in ln V), and the shape and atoms relaxed, in the same magnetic order, the pressure changes by +3.43 and −3.14 GPa, which is a bulk modulus of 164 GPa. Each 1% of volume changes a by 0.34% and c by 0.33%.", "The integral of the spin density's size, which is 0.86 μB per atom, changes by −4.27% when squeezed and by +4.19% when stretched, so d ln m/d ln V is 2.11. The net moment changes by −0.032 and +0.037 μB per formula unit."]}, "run_times": {"this_property": ["r²SCAN relaxation in a fixed cell, 5 runs (10 atoms, 676 k-points, spin-polarised): from 16 s (3 steps) to 28 s (4 steps) on 16 vCPUs, summing to 1.8 min."]}}